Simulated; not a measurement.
{"material": "HfO2 with Y on 6.25% of the cation sites and F on 3.12% of the anion sites, stress-free", "series": ["Fluorite oxides with 2 Y on cation sites and 2 F on anion sites, in a cell of 32 formula units, stress-free: the host changes", "HfO2 with 2 X on cation sites and 2 F on anion sites, in a cell of 32 formula units, stress-free: the element X changes", "HfO2 with n Y on cation sites and n F on anion sites, in a cell of 32 formula units, stress-free: the number n changes", "HfO2 with 2 Y on cation sites and 2 X on anion sites, in a cell of 32 formula units, stress-free: the element X changes"], "method": "Plane-wave PAW DFT in our DFT code, with static nuclei, in a neutral periodic cell of 32 formula units, Hf30Y2O62F2. Structures were searched with the learned potential PET-MAD, which also proposed the steps, and relaxed on r²SCAN+rVV10's forces at the k-point (¼, ¼, ¼). Values in r²SCAN, PBEsol and LDA are each relaxed again in that functional, on its own lattice, and HSE06's are single points on the r²SCAN+rVV10 structures. Energies, gaps and charges are taken on four k-points that include Γ, after a search for lower electronic states, which also tries spin in the main method, and in the others if the gap is narrow. A gap is between the last filled and the first empty level there, a defect's included. The smooth cutoff is centred at 570 eV, or 510 eV in HSE06. The cell's edges are free and its angles held. The polar phase's long axis is a, its polar and spacer layers alternate along b, and its polar axis is c. Space groups are those of the pure oxides. The starting state was tested for a plateau by relaxing its atoms further, towards 0.001 eV/Å, and then its cell if they moved, and any fall of over 0.5 meV per formula unit was kept. The reversed states and any minimum on a route weren't tested so. The cations are in one fixed quasi-random arrangement. Coordinations are Hoppe's effective ones, with their weighted bond lengths. The dopants' and vacancies' sites aren't searched again in the reversed state, so it can differ in energy. Uniform reversal is a climbing elastic band on which the rows of anions along c are held in step, as is the ions' net shift along a and b. The atoms are otherwise free. A barrier is its top over the starting state. That top wasn't tested for a second unstable direction, so a lower way may lie beside it. The polarisation is half the charge that a reversal moves along c, by Berry phases. Those phases, and the images' and the reversed state's energies, are at (¼, ¼, ¼). The steepest slope is the field along c at which the band's own path would run downhill throughout. Nothing is relaxed in a field, so it only estimates the intrinsic coercive field. Real films switch by nuclei and moving walls, at lower fields. The free path holds no atoms, and its barrier depends on the cell's size. It was searched with PET-MAD, on which its way between the saddles rests. The other methods have only the saddle that is highest in the main one.", "known_errors": ["The checks against measurements give mean differences, for r²SCAN+rVV10 unless another method is named. Our marks were set beforehand. A value's is in brackets, and changes between compositions or stresses have to be within 50% of their size, with 80% going the right way.", "The polarisation by the tetragonal route, against spontaneous ones inferred from Y-doped HfO2 films: 12% off on 3 values (mark 20%). This met our marks.", "That polarisation, against √3 times the remanent one of (111) HfO2 films with Ce, Y or Zr: 2.1 times as large on 5 values (mark 20%); the changes are 46% off; 2 of 2 go the right way. This missed our marks. A remanent value counts only the part of a film that is polar and switches.", "The steepest slope of a uniform reversal's energy against its polarisation, on the route where it's least, against the coercive fields along c of (111) HfO2 films with Ce, Y or Zr: 7.7 times as large on 5 values (mark 50%). This missed our marks. Films switch by nuclei and moving walls.", "Barriers have no measured values. Other dopants weren't checked, nor the effects of vacancies or strain.", "VASP's r²SCAN+rVV10 differs by 4% on 22 barriers (of 74 meV per formula unit on average).", "In undoped crystals, on 24 barriers (of 106 meV per formula unit on average), the differences from the RPA are 5% for r²SCAN+rVV10, 7% for r²SCAN, 5% for PBEsol, 9% for LDA and 12% for HSE06.", "The free path is searched twice, the second time harder, and the lower sound one is kept. ", "Our DFT code warns that the Berry phases' mesh is coarse, but 2×2×4 k-points changed 15 polarisations by 0.3% at most.", "Another quasi-random arrangement of the dopants changed 48 uniform barriers by 11% on average, and 37 meV per formula unit at most."], "starting_state": {"r²SCAN+rVV10": {"a_b_c_A": [5.249, 5.038, 5.07], "volume_per_cation_site_A3": 33.52, "by_element": {"Y": {"coordination": 6.9, "bond_A": 2.249, "bader_charge_e": 2.26}, "Hf": {"coordination": 6.8, "bond_A": 2.132, "bader_charge_e": 2.73}, "O": {"coordination": 3.4, "bond_A": 2.134, "bader_charge_e": -1.37}, "F": {"coordination": 3.0, "bond_A": 2.203, "bader_charge_e": -0.82}}, "mean_anion_shifts_from_fluorite_A": {"tetragonal_along_a": 0.351, "polar_along_c": 0.282, "antipolar_along_c": 0.284}}, "gap_eV": {"r²SCAN+rVV10": 4.95, "HSE06": 6.11}}, "uniform_reversal": {"by the tetragonal structure": {"motion": "The threefold oxygens go back through their fluorite sites, and the same layers end polar.", "barrier_meV_per_formula_unit": {"r²SCAN+rVV10": 79.9, "r²SCAN": 78.2, "PBEsol": 74.5, "LDA": 73.0, "HSE06": 74.9}, "polarisation_uC_per_cm2": {"r²SCAN+rVV10": 50.1, "r²SCAN": 48.4, "PBEsol": 50.5, "LDA": 52.8}, "steepest_slope_as_a_field_there_and_back_MV_per_cm": {"r²SCAN+rVV10": [18.0, 16.9], "r²SCAN": [17.6, 15.9], "PBEsol": [17.6, 15.9], "LDA": [16.6, 16.2]}, "reversed_state's_energy_meV_per_formula_unit": {"r²SCAN+rVV10": 11.7, "r²SCAN": 11.4, "PBEsol": 10.5, "LDA": 11.3}, "r²SCAN+rVV10": {"tetragonal_minimum": "a distorted one, in which only 57% of the Hf and Zr that could have eight bonds keep them", "anions'_mean_travel_against_the_cations_A": 0.559, "effective_charge_of_an_anion_over_that_travel_e": -1.87, "images": {"charge_switched_uC_per_cm2": [0.0, 7.2, 14.6, 24.4, 37.6, 45.6, 53.8, 61.1, 68.0, 78.6, 86.8, 93.6, 100.2], "energy_meV_per_formula_unit": [0.0, 11.2, 37.8, 68.0, 79.9, 77.5, 74.5, 77.3, 79.3, 69.4, 45.2, 22.1, 11.7], "largest_force_left_eV_per_A": 0.03}}, "top": {"r²SCAN+rVV10": {"a_b_c_A": [5.214, 5.071, 5.082], "volume_per_cation_site_A3": 33.59, "by_element": {"Y": {"coordination": 7.5, "bond_A": 2.28, "bader_charge_e": 2.27}, "Hf": {"coordination": 6.3, "bond_A": 2.125, "bader_charge_e": 2.74}, "O": {"coordination": 3.2, "bond_A": 2.131, "bader_charge_e": -1.37}, "F": {"coordination": 2.9, "bond_A": 2.231, "bader_charge_e": -0.82}}, "mean_anion_shifts_from_fluorite_A": {"tetragonal_along_a": 0.287, "polar_along_c": 0.066, "antipolar_along_c": 0.052}}, "gap_eV": {"r²SCAN+rVV10": 5.13, "HSE06": 6.29}}}, "with the layers changing roles": {"motion": "The spacer layers turn polar as the polar ones turn into spacers. Halfway is the Pbcn structure, or the tetragonal one where the antipolar shift vanishes.", "barrier_meV_per_formula_unit": {"r²SCAN+rVV10": 101.7, "r²SCAN": 75.9, "PBEsol": 98.2, "HSE06": 65.3}, "HSE06_along_the_band": {"about": "The r²SCAN+rVV10 top is image 8, where the start is 0. HSE06 was run on each inner image whose r²SCAN+rVV10 energy over the start is positive and exceeds 80% of HSE06's at that top, and its highest counts as its top. Its own path wasn't relaxed.", "energy_by_image_meV_per_formula_unit": {"2": 34.0, "3": 48.7, "4": 43.7, "5": 26.4, "6": 15.1, "7": 35.9, "8": 60.7, "9": 65.3, "10": 57.8, "11": 40.9}}, "another_way": "In r²SCAN+rVV10 this band keeps an antipolar shift halfway, as the Pbcn structure does. A second band to the same state, begun by the tetragonal structure, has a barrier of 92.0 meV per formula unit. So this route's other values aren't for the lowest way to that state.", "polarisation_uC_per_cm2": {"r²SCAN+rVV10": 51.1, "r²SCAN": 49.1, "PBEsol": 51.4, "LDA": 53.8}, "steepest_slope_as_a_field_there_and_back_MV_per_cm": {"r²SCAN+rVV10": [17.4, 12.7], "r²SCAN": [18.0, 9.8], "PBEsol": [16.8, 11.6]}, "reversed_state's_energy_meV_per_formula_unit": {"r²SCAN+rVV10": 35.8, "r²SCAN": 35.2, "PBEsol": 36.1, "LDA": 37.6}, "no_field": "In LDA the band takes another way, or is too irregular for one.", "antipolar_shift_near_halfway_A": {"r²SCAN+rVV10": 0.39, "r²SCAN": 0.4, "PBEsol": 0.39, "LDA": 0.0}, "r²SCAN+rVV10": {"anions'_mean_travel_against_the_cations_A": 0.56, "effective_charge_of_an_anion_over_that_travel_e": -1.91, "images": {"charge_switched_uC_per_cm2": [0.0, 10.1, 20.8, 30.7, 39.1, 46.3, 51.6, 56.1, 65.2, 72.8, 81.9, 92.5, 102.3], "energy_meV_per_formula_unit": [0.0, 16.8, 54.9, 82.8, 90.4, 85.6, 81.9, 92.1, 101.8, 95.7, 77.1, 49.3, 35.8], "largest_force_left_eV_per_A": 0.03}}, "top": {"r²SCAN+rVV10": {"a_b_c_A": [5.507, 5.024, 5.136], "volume_per_cation_site_A3": 35.53, "by_element": {"Y": {"coordination": 6.2, "bond_A": 2.237, "bader_charge_e": 2.27}, "Hf": {"coordination": 5.8, "bond_A": 2.086, "bader_charge_e": 2.74}, "O": {"coordination": 2.9, "bond_A": 2.091, "bader_charge_e": -1.37}, "F": {"coordination": 2.9, "bond_A": 2.194, "bader_charge_e": -0.82}}, "mean_anion_shifts_from_fluorite_A": {"tetragonal_along_a": 0.472, "polar_along_c": -0.084, "antipolar_along_c": 0.309}}, "gap_eV": {"r²SCAN+rVV10": 5.4, "HSE06": 6.57}}}, "across the cation planes": {"motion": "The threefold oxygens go on through a plane of cations, by the Pbcm structure. That moves charge the opposite way to the other two routes.", "barrier_meV_per_formula_unit": {"r²SCAN+rVV10": 159.9, "r²SCAN": 172.2, "PBEsol": 162.4, "LDA": 153.7, "HSE06": 189.5}, "polarisation_uC_per_cm2": {"r²SCAN+rVV10": 66.0, "r²SCAN": 67.3, "PBEsol": 65.9, "LDA": 65.6}, "steepest_slope_as_a_field_there_and_back_MV_per_cm": {"r²SCAN+rVV10": [17.1, 17.1], "r²SCAN": [18.0, 18.0], "PBEsol": [17.6, 17.6], "LDA": [20.4, 20.9]}, "reversed_state's_energy_meV_per_formula_unit": {"r²SCAN+rVV10": -0.1, "r²SCAN": 0.0, "PBEsol": -0.1, "LDA": -0.1}, "r²SCAN+rVV10": {"anions'_mean_travel_against_the_cations_A": 0.702, "effective_charge_of_an_anion_over_that_travel_e": -1.97, "images": {"charge_switched_uC_per_cm2": [0.0, 7.9, 18.9, 33.0, 49.1, 66.1, 83.0, 99.1, 113.2, 124.2, 132.1], "energy_meV_per_formula_unit": [0.0, 10.3, 43.8, 94.0, 140.6, 159.8, 140.8, 94.5, 44.2, 10.5, -0.1], "largest_force_left_eV_per_A": 0.03}}, "top": {"r²SCAN+rVV10": {"a_b_c_A": [5.279, 4.989, 4.977], "volume_per_cation_site_A3": 32.76, "by_element": {"Y": {"coordination": 6.6, "bond_A": 2.245, "bader_charge_e": 2.26}, "Hf": {"coordination": 6.1, "bond_A": 2.111, "bader_charge_e": 2.72}, "O": {"coordination": 3.1, "bond_A": 2.103, "bader_charge_e": -1.36}, "F": {"coordination": 2.3, "bond_A": 2.178, "bader_charge_e": -0.82}}, "mean_anion_shifts_from_fluorite_A": {"tetragonal_along_a": 0.369, "polar_along_c": 0.622, "antipolar_along_c": 0.622}}, "gap_eV": {"r²SCAN+rVV10": 4.87, "HSE06": 5.87}}}}, "easiest_uniform_route": {"r²SCAN+rVV10": "by the tetragonal structure", "r²SCAN": "with the layers changing roles", "PBEsol": "by the tetragonal structure", "HSE06": "with the layers changing roles", "note": "r²SCAN+rVV10 counts the second band with the layers changing roles. The other methods have only the first bands."}, "lowest_free_path_found": {"search": "PET-MAD relaxed 14 paths, towards 3 reversed states. The one that was kept, by its r²SCAN+rVV10 top, began as the route across the cation planes, taken by single rows of oxygen. It has 7 high summits in PET-MAD, of which r²SCAN+rVV10 refined 3. No path began from the second, lower band with the layers changing roles, which might have led to a lower one.", "barrier_meV_per_formula_unit": {"r²SCAN+rVV10": 49.3, "r²SCAN": 53.6, "PBEsol": 48.9, "LDA": 48.4, "HSE06": 58.9}, "PET-MAD": {"deepest_well_on_the_way_under_both_polar_states_meV_per_formula_unit": 11}, "r²SCAN+rVV10": {"barrier_eV_per_cell": 1.58, "barrier_over_the_lowest_uniform_one": 0.62, "rows_of_oxygen_at_the_top": {"under a fifth of the way": 4, "on their way": 4, "over four fifths of the way": 0}}, "top": {"r²SCAN+rVV10": {"a_b_c_A": [5.239, 5.012, 5.065], "volume_per_cation_site_A3": 33.26, "by_element": {"Y": {"coordination": 6.8, "bond_A": 2.25, "bader_charge_e": 2.26}, "Hf": {"coordination": 6.7, "bond_A": 2.131, "bader_charge_e": 2.73}, "O": {"coordination": 3.4, "bond_A": 2.131, "bader_charge_e": -1.37}, "F": {"coordination": 2.9, "bond_A": 2.208, "bader_charge_e": -0.82}}, "mean_anion_shifts_from_fluorite_A": {"tetragonal_along_a": 0.349, "polar_along_c": 0.463, "antipolar_along_c": 0.466}}, "gap_eV": {"r²SCAN+rVV10": 5.02, "HSE06": 6.18}}}, "changes": {"from": "HfO2, stress-free", "the barrier to uniform reversal by the tetragonal structure, in meV per formula unit": {"r²SCAN+rVV10": -5.7, "r²SCAN": -6.4, "PBEsol": -5.3, "LDA": -5.9, "HSE06": -5.3, "methods_agree_on_the_sign": "yes"}, "the barrier to uniform reversal with the layers changing roles, in meV per formula unit": {"r²SCAN+rVV10": 8.9, "r²SCAN": 10.4, "PBEsol": 7.9, "HSE06": 13.3, "methods_agree_on_the_sign": "yes among these, but there is no value in LDA"}, "the barrier to uniform reversal across the cation planes, in meV per formula unit": {"r²SCAN+rVV10": -7.8, "r²SCAN": -9.8, "PBEsol": -8.1, "LDA": -12.5, "HSE06": -10.6, "methods_agree_on_the_sign": "yes"}, "the barrier on the lowest free path found, in meV per formula unit": {"r²SCAN+rVV10": -11.6, "r²SCAN": -11.8, "PBEsol": -11.1, "LDA": -11.3, "methods_agree_on_the_sign": "yes"}, "the polarisation that reverses by the tetragonal structure, in μC/cm²": {"r²SCAN+rVV10": -3.8, "r²SCAN": -3.8, "PBEsol": -3.9, "LDA": -4.1, "methods_agree_on_the_sign": "yes"}, "the polarisation that reverses across the cation planes, in μC/cm²": {"r²SCAN+rVV10": -2.2, "r²SCAN": -2.0, "PBEsol": -1.8, "LDA": -1.8, "methods_agree_on_the_sign": "yes"}}, "r²SCAN+rVV10_structure_at_the_top_by_the_tetragonal_structure": {"cell_A": [[10.427, 0.0, 0.0], [0.0, 10.142, 0.0], [0.0, 0.0, 10.165]], "fractional_positions": {"Y": "0.0100 0.0065 0.0225; 0.2417 0.5125 0.2734", "Hf": "0.0038 0.0057 0.5105; 0.9905 0.2519 0.2630; 0.9890 0.2533 0.7659; 0.0079 0.5037 0.0158; 0.0049 0.5017 0.5123; 0.9922 0.7446 0.2549; 0.0006 0.7399 0.7543; 0.2458 0.0068 0.2657; 0.2379 0.0049 0.7592; 0.2569 0.2344 0.0001; 0.2539 0.2503 0.5141; 0.2423 0.5030 0.7676; 0.2638 0.7495 0.0172; 0.2541 0.7592 0.5200; 0.5047 0.9994 0.0170; 0.5014 0.0067 0.5166; 0.5018 0.2446 0.2734; 0.5026 0.2534 0.7605; 0.5009 0.5025 0.0114; 0.4962 0.5066 0.5159; 0.4981 0.7514 0.2717; 0.5062 0.7534 0.7614; 0.7538 0.9972 0.2615; 0.7466 0.0079 0.7574; 0.7452 0.2477 0.0155; 0.7548 0.2519 0.5129; 0.7454 0.4982 0.2668; 0.7485 0.5052 0.7655; 0.7419 0.7413 0.0205; 0.7568 0.7503 0.5113", "O": "0.1510 0.1411 0.1411; 0.0999 0.1370 0.3857; 0.1444 0.1342 0.6332; 0.1124 0.1406 0.8795; 0.0814 0.3950 0.1657; 0.1488 0.3886 0.4251; 0.0865 0.3971 0.6706; 0.1602 0.3885 0.9185; 0.1363 0.6438 0.1313; 0.0988 0.6443 0.3950; 0.1500 0.6366 0.6416; 0.0994 0.6262 0.8824; 0.1011 0.8916 0.1793; 0.1674 0.9059 0.4245; 0.0920 0.8891 0.6583; 0.1658 0.8806 0.9054; 0.4001 0.1246 0.1442; 0.3556 0.1268 0.3959; 0.3964 0.1203 0.6473; 0.3528 0.0948 0.8989; 0.4025 0.3742 0.3923; 0.3426 0.3684 0.6507; 0.4073 0.3514 0.9046; 0.4017 0.6200 0.1494; 0.3588 0.6334 0.4105; 0.4016 0.6151 0.6595; 0.3467 0.6021 0.9090; 0.3496 0.8721 0.1550; 0.4083 0.8751 0.4024; 0.3489 0.8673 0.6608; 0.4233 0.8452 0.9150; 0.6485 0.1134 0.1328; 0.6043 0.1162 0.3838; 0.6462 0.1328 0.6346; 0.5985 0.1232 0.8837; 0.5827 0.3647 0.1373; 0.6501 0.3668 0.3878; 0.5952 0.3836 0.6421; 0.6530 0.3774 0.8898; 0.6447 0.6116 0.1343; 0.6024 0.6179 0.3860; 0.6506 0.6329 0.6375; 0.6011 0.6234 0.8872; 0.6010 0.8651 0.1410; 0.6567 0.8691 0.3882; 0.5981 0.8857 0.6437; 0.6687 0.8776 0.8908; 0.8895 0.1266 0.1495; 0.8500 0.1185 0.3959; 0.8969 0.1246 0.6417; 0.8486 0.1290 0.8876; 0.8343 0.3669 0.1480; 0.8991 0.3722 0.3990; 0.8425 0.3715 0.6471; 0.9015 0.3806 0.8970; 0.8888 0.6185 0.1365; 0.8514 0.6214 0.3868; 0.8984 0.6223 0.6357; 0.8499 0.6391 0.8825; 0.8503 0.8672 0.1350; 0.9086 0.8721 0.3908; 0.8459 0.8730 0.6415", "F": "0.3358 0.3658 0.1418; 0.9133 0.8807 0.8767"}}, "notes_on_the_results": {"doubts": ["In LDA the band with the layers changing roles settled on another way than in r²SCAN+rVV10, so its top (86.7 meV per formula unit) isn't counted as this route's barrier."]}, "run_times": ["tighter r²SCAN+rVV10 relaxations of the phases in our DFT code, 16 runs (96 atoms): 57 to 515 s each on 8 vCPUs (AMD EPYC, Intel Xeon).", "one route's r²SCAN+rVV10 relaxations and elastic bands in our DFT code, with starts and steps from PET-MAD, 5 runs (96 atoms): 698 to 1,409 s each on 8 vCPUs (Intel Xeon).", "a search for paths with PET-MAD, and its r²SCAN+rVV10 saddles in our DFT code, 2 runs (96 atoms): 1,098 to 2,071 s each on 16 vCPUs (AMD EPYC, Intel Xeon).", "r²SCAN+rVV10 single points in our DFT code, with a search for lower electronic states and Bader charges (96 atoms): 2,271 s on 8 vCPUs (Intel Xeon).", "the phases, bands and saddle relaxed again in r²SCAN, in our DFT code, with steps from PET-MAD (96 atoms): 2,697 s on 8 vCPUs (Intel Xeon).", "tighter r²SCAN relaxations of the phases in our DFT code (96 atoms): 474 s on 8 vCPUs (Intel Xeon).", "r²SCAN single points in our DFT code, with a search for lower electronic states (96 atoms): 2,752 s on 8 vCPUs (Intel Xeon).", "the phases, bands and saddle relaxed again in PBEsol, in our DFT code, with steps from PET-MAD (96 atoms): 2,253 s on 8 vCPUs (Intel Xeon).", "tighter PBEsol relaxations of the phases in our DFT code (96 atoms): 688 s on 8 vCPUs (Intel Xeon).", "PBEsol single points in our DFT code, with a search for lower electronic states (96 atoms): 215 s on 8 vCPUs (AMD EPYC).", "the phases, bands and saddle relaxed again in LDA, in our DFT code, with steps from PET-MAD (96 atoms): 5,539 s on 8 vCPUs (Intel Xeon).", "tighter LDA relaxations of the phases in our DFT code (96 atoms): 269 s on 8 vCPUs (AMD EPYC).", "LDA single points in our DFT code, with a search for lower electronic states (96 atoms): 221 s on 8 vCPUs (AMD EPYC).", "HSE06 single points in our DFT code, with a search for lower electronic states (96 atoms): 3,531 s on 16 vCPUs (Intel Xeon).", "r²SCAN+rVV10 single points in our DFT code, with a search for lower electronic states and Berry phases (96 atoms): 3,441 s on 8 vCPUs (Intel Xeon).", "r²SCAN single points in our DFT code, with a search for lower electronic states and Berry phases (96 atoms): 3,332 s on 8 vCPUs (Intel Xeon).", "PBEsol single points in our DFT code, with a search for lower electronic states and Berry phases (96 atoms): 1,062 s on 8 vCPUs (AMD EPYC).", "LDA single points in our DFT code, with a search for lower electronic states and Berry phases (96 atoms): 834 s on 8 vCPUs (Intel Xeon).", "r²SCAN+rVV10 single points in our DFT code, with a search for lower electronic states, 3 runs (96 atoms): 236 to 438 s each on 8 vCPUs (AMD EPYC, Intel Xeon).", "HSE06 single points in our DFT code, with a search for lower electronic states (96 atoms): 102 s on one H100."]}